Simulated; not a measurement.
{"formula": "LiLaS2", "space_group": "P2_1/c", "property": "orbital make-up of the electronic states", "method": {"name": "r²SCAN, with Löwdin's projections of the states", "program": "our DFT code", "known_error": "In our tests on 61 crystals, our DFT code and VASP agreed within 0.05 eV on a centre and 1 point on a share nine times in ten, but another choice of orbitals often changes a share by 10 to 60% of itself, and typically moves a centre by 0.1 eV, or by 0.3 for an early metal's d and 0.7 for a metal's p."}, "notes": ["Our DFT code projects the states on free atoms' orbitals, made orthogonal by Löwdin's method, and our own script averages over energy, so counts and shares are approximate.", "A shell's centre is the mean energy of the middle 80% of its filled states, over all its element's atoms, and its marks are the means around their 10% and 90% points. Its count includes its share of the bonds, so a formally empty shell has one too.", "Energies are from the valence-band top, and states are counted down to −12 eV, or −17 for La 5d and S 3p. A shell may have gaps between its marks, so its centre is a mean and needn't be a level. Weight in a distant band can pull a mark far out, and the centre too.", "The shares of the highest filled and the lowest empty state are means over any states that are degenerate with them. Those within 0.3 eV can differ, since a flatter band nearby can outweigh that state.", "The rest of the states lies in shells that aren't named, such as most elements' outer s, or in no orbital, as between the atoms. Most metals' empty p shells aren't projected on, so their neighbours' counts and shares take in part of that weight.", "The d shell of La is wide enough to take in part of the neighbours' states, so its weight in the filled states can be too high.", "The f shell of La is empty in the free atom, so its count is mixed in from other states, and its weight in the filled states depends much on the projection.", "r²SCAN puts the empty f levels of La too low, so their share of the lowest empty states can be too high.", "The remaining notes are on the crystal's structure and ground state.", "The gap in r²SCAN is typically 20 to 30% too narrow, by our tests."], "structure": {"cell": {"a": 6.944, "b": 7.384, "c": 7.005, "beta": 101.81}, "sites": [["Li", "4e", 0.1737, 0.1415, 0.1848], ["La", "4e", 0.297, 0.5671, 0.1953], ["S", "4e", 0.0716, 0.6339, 0.7996], ["S", "4e", 0.4152, 0.2375, 0.986]], "relaxed_in": "r²SCAN", "starting_structure": "a calculated one from the Alexandria database"}, "values": {"filled_shells": {"La 5d": {"electrons_per_atom": 1.7, "centre_eV": null, "lower_mark_eV": null, "upper_mark_eV": -1.2}, "La 4f": {"electrons_per_atom": 0.2, "centre_eV": -1.41, "lower_mark_eV": -4.5, "upper_mark_eV": -0.6}, "S 3p": {"electrons_per_atom": 4.9, "centre_eV": -1.85, "lower_mark_eV": -3.1, "upper_mark_eV": -0.8}}, "shares_within_0.3_eV_of_the_valence_band_top_percent": {"S 3p": 90, "La 4f": 4, "La 5d": 3, "the rest": 3}, "shares_within_0.3_eV_of_the_conduction_band_bottom_percent": {"La 5d": 72, "La 4f": 11, "S 3p": 8, "the rest": 9}, "shares_of_the_highest_filled_state_percent": {"S 3p": 91, "La 4f": 4, "La 5d": 3, "the rest": 2}, "shares_of_the_lowest_empty_state_percent": {"La 5d": 80, "S 3p": 6, "La 4f": 6, "the rest": 9}}, "ground_state": {"method": "r²SCAN", "program": "our DFT code", "energy_above_hull_meV_per_atom": 0, "magnetic_order": "none"}, "notes_on_the_results": {"notes": ["Part of La 5d lies far down, among the s bands, which pull its lower mark down to −11.4 eV, and can pull its centre too, which comes out at −3.25 eV, so neither is given as a value."]}, "run_times": {"this_property": ["Our DFT code, r²SCAN single point with density of states (16 atoms, 4×4×4 k-mesh, 8×8×8 k-mesh for the density of states): 23 s on 16 vCPUs (AMD EPYC)."]}}